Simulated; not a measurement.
{"formula": "Ca3Mg9Ag2", "space_group": "Immm", "property": "optical response and colour of a metal", "method": {"name": "r²SCAN", "program": "dft", "known_error": "In our tests on 21 metals, its reflectance near 633 nm missed the measured one by 4 percentage points in the median, but by 19 to 28 in copper, TiN and AuAl₂, and in an earlier test by 38 in VN."}, "notes": ["The spectrum is that of independent particles, without local fields or spin–orbit coupling. The free electrons' damping isn't calculated, but taken as 0.1 eV. The transitions between bands are smeared by 0.1 eV, and their lifetimes, which would smooth peaks and dips, are left out.", "A reflectance is a flat surface's at normal incidence, and the colour is that of its mirror reflection in daylight. They and ε are means over polarisations. The film is free-standing and has that mean ε, and the sunlight is AM1.5G. The sphere is far smaller than the wavelength, and a value for a range is a mean over photon energy.", "The lowest plasmon is taken as the first energy at which ε₁ rises through zero with an ε₂ under 2, or under 5 if that zero is sharp. The strongest peak of energy loss can lie far higher. Over 8 eV ε₁ often grazes zero, so the plasmon can be many eV wide, and another zero could have counted. Its energy hasn't been tested against measurement."], "structure": {"cell": {"a": 4.959, "b": 11.358, "c": 12.549}, "sites": [["Ca", "2a", 0, 0, 0], ["Ca", "4i", 0, 0, 0.2972], ["Mg", "2d", 0.5, 0, 0.5], ["Mg", "8l", 0, 0.2791, 0.1299], ["Mg", "8l", 0, 0.3647, 0.3668], ["Ag", "4h", 0, 0.1612, 0.5]], "relaxed_in": "r²SCAN", "starting_structure": "a calculated one from the Alexandria database"}, "values": {"unscreened_plasma_energy_of_free_electrons_eV": 5.17, "least_unscreened_plasma_energy_over_polarisations_eV": 4.88, "polarisation_of_plasmon_and_onset": "along c", "lowest_plasmon_eV": 10.4, "interband_onset_eV": null, "reflectance_percent": {"450 nm": 72, "550 nm": 80, "633 nm": 81, "650 nm": 81}, "permittivity_at_633_nm": {"ε1": -16, "ε2": 8.2}, "interband_ε2": {"0.5 eV": 98, "0.75 eV": 58, "1 eV": 33, "1.25 eV": 19, "1.5 eV": 11, "2 eV": 7.5, "3 eV": 4.1, "5 eV": 2.1}, "plasmonic_quality_−ε1/ε2_at_633_nm": 1.9, "colour_CIELAB": {"L*": 91, "a*": -1, "b*": 5, "C*": 5}, "sunlight_absorbed_by_an_opaque_piece_percent": 18, "daylight_through_a_10_nm_film_percent": 41, "width_of_hyperbolic_range_eV": 0.0, "absorption_of_a_small_sphere_in_water_um2_per_um3": {"400 to 700 nm": 24, "700 to 1350 nm": 2.4}, "mean_interband_ε2_from_800_to_2500_nm": 38}, "ground_state": {"method": "r²SCAN", "program": "dft", "energy_above_hull_meV_per_atom": 84, "magnetic_order": "none"}, "notes_on_the_results": {"notes": ["The free electrons' plasma energy is 5.17 eV (5.2 along a, 4.9 along b and 5.5 along c). The plasmon is given for light polarised along c, where the crystal conducts best. With the transitions between bands, the lowest plasmon lies at 10.40 eV, where that polarisation's ε₁ rises through zero and ε₂, with the free electrons' part, is 0.32.", "For light polarised along c, the ε₂ of the transitions between bands is already over 1 at 0.3 eV, the lowest energy that is looked at, so no onset is given. A clear window, in which it stays under 1 just above the plasmon, is looked for only where the plasmon lies under 5 eV.", "At 633 nm, by axis, ε is −14 + 12i along a, −17 + 6.7i along b and −16 + 6.4i along c. Depending on the polarisation, it reflects 73% along a, 85% along b and 85% along c, a contrast of 12 points.", "The absorption of a small sphere of it in water has no strong, clear peak between 0.5 and 5 eV, but rises to 196 μm² per μm³ by 5 eV. The sphere's plasmon needs ε₁ near −3.5 and a small ε₂."]}, "run_times": {"this_property": ["r²SCAN single point with independent-particle optics (14 atoms, 180 k-points, 90-point k-mesh for the optics, 195 bands, k·p interpolation between the k-points): 5.7 min on 4 vCPUs (Intel Xeon)."]}}